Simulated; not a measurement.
{"formula": "ScCu4Si2", "space_group": "P4_2/mnm", "property": "phonon-limited electrical resistivity", "method": {"name": "Harmonic phonons and their coupling to the electrons by linear response in r²SCAN, without spin–orbit coupling, and then the Boltzmann equation, whose result our own script scales to the converged plasma energy", "program": "dft", "known_error": "In our tests it gave 0.35 to 1.6 times the measured resistivities of 37 compounds, and typically 0.85 times."}, "notes": ["The mesh of phonons stands for a supercell 13 Å wide. The electrons' smearing of 0.4 eV, with which the phonons were calculated, can hide a weak charge-density wave. For the sums over the Fermi surface, the phonons and their coupling were interpolated onto a much denser mesh.", "The resistivity that is given without an axis is the inverse of the conductivity's mean over directions, the mean free path is a mean too, and the plasma energy a root mean square.", "In our tests on 20 superconductors, λ in r²SCAN was typically 1.5 times the value inferred from experiment."], "caution": "Some of these results are doubtful; see the notes after them.", "values": {"resistivity_300K_microohm_cm": 25, "resistivity_by_axis_300K_microohm_cm": {"a": 35, "c": 16}, "resistivity_rise_300K_percent_per_K": 0.38, "resistivity_77K_microohm_cm": 3.3, "resistivity_of_8nm_wire_along_best_of_three_axes_300K_microohm_cm": 25, "current_weighted_mean_free_path_300K_nm": 7.4, "drude_lifetime_300K_fs": 13, "electronic_thermal_conductivity_by_wiedemann_franz_300K_W_per_m_K": 30, "plasma_energy_eV": 3.9, "plasma_energy_by_axis_eV": {"a": 3.3, "c": 4.8}, "root_mean_square_fermi_speed_1e6_m_per_s": 0.46, "states_of_both_spins_at_fermi_level_per_eV_per_atom": 0.37, "electron_phonon_coupling_lambda": 0.34, "transport_electron_phonon_coupling": 0.34, "phonon_energy_below_which_half_of_the_transport_coupling_lies_meV": 20, "phonon_energy_below_which_half_of_the_resistivity_at_77K_lies_meV": 14}, "structure": {"cell": {"a": 7.062, "c": 3.798}, "sites": [["Sc", "2a", 0, 0, 0], ["Cu", "8i", 0.1555, 0.5925, 0], ["Si", "4f", 0.2838, 0.2838, 0]], "relaxed_in": "r²SCAN", "starting_structure": "a calculated one from the Alexandria database"}, "ground_state": {"method": "r²SCAN", "program": "dft", "energy_above_hull_meV_per_atom": 13, "magnetic_order": "none"}, "notes_on_the_results": {"notes": ["The density of states is averaged over much less than 0.1 eV, and a mean over that range differs from it.", "In μΩ cm, the resistivity is 1207 times the transport coupling, λ_tr, over the square of the plasma energy in eV, times 0.93 for how fully 300 K excites the phonons, and times 0.99 for the rest: the current favours the states that scatter least, and the bands change within kT of the Fermi level. The rise with temperature and the value at 77 K are by Ziman's formula, which at 77 K lay 10 to 80% above the full Boltzmann equation in our tests.", "The wire is a square one along c, the best of three directions at right angles, whose walls scatter every electron diffusely. Wires in other directions may differ: in our two tests on cubic metals, they gave up to 7% more in NiAl, and about twice as much in ReO₃.", "The mean free path isn't scaled to the converged plasma energy, and its convergence with the mesh for the Fermi surface wasn't checked. With an eighth of the points on the mesh for the Fermi surface, the resistivity comes out within 1%, and the wire's differs by under 1%. The full mesh's density of states is within 3% of the converged one. The phonons' own mesh wasn't refined. At q = (0.5, 0, 0) and q = (0.5, 0, 0.5) in the reciprocal axes of the cell that is given, where a distortion would double the primitive cell, the phonons are merely interpolated, so an instability there could be missed."]}, "run_times": {"this_property": ["r²SCAN single point, 2 runs (14 atoms): 5 s (48 k-points) and 33 s (450 k-points) on 4 vCPUs (Intel Xeon).", "r²SCAN relaxation (14 atoms, 192 k-points, 5 steps): 17 s on 16 vCPUs (Intel Xeon).", "r²SCAN DFPT electron–phonon coupling with its ground state, Boltzmann resistivity and Eliashberg equations (14 atoms, 216 k-points, 8-point q-mesh, 4,096-point fine k- and q-mesh): 83 min on 60 vCPUs (Intel Xeon).", "Together these used 83 vCPU-hours."]}}